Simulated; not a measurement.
{"formula": "AgAu4Zn15", "space_group": "P4/mmm", "property": "relaxed structure and formation energy", "method": {"name": "r²SCAN", "program": "dft", "known_error": "On alloys and other crystals with few anions or none in our tests, it missed measured formation enthalpies by 0.05 eV per atom and volumes by 1.5% on average. Its competing phases and elements may have used any of our builds. Put on one zero, their energies agreed within 0.13 meV per atom in nine of ten, but about one magnetic run in fifty ended in another state."}, "notes": ["A learned potential took the relaxation's first steps, and DFT finished it. No distortion of lower symmetry was looked for, except any that an order of spins or orbitals brings, so the crystal may be unstable against one.", "The values with spin–orbit coupling rest on a further run, with no atom moved. All the others leave it out.", "The hull is built from a list of measured and predicted phases of these elements, in the same method. Most of those were relaxed by a learned potential and then loosely by DFT, which in a few left the potential's cell as it was.", "In our tests the cohesive energies of 22 transition metals missed by 0.4 eV per atom on average, and a compound carries its elements' errors in proportion.", "The states at the Fermi level are averaged over about 0.1 eV.", "A label such as Au1 counts that element's sites, in the structure's order.", "The formation energy is relative to fcc Ag, fcc Au and hcp Zn.", "Our list of phases has no other structure of this formula, so none was compared."], "structure": {"cell": {"a": 3.896, "c": 19.517}, "sites": [["Ag", "1a", 0, 0, 0], ["Au", "2g", 0, 0, 0.1986], ["Au", "2g", 0, 0, 0.4004], ["Zn", "1c", 0.5, 0.5, 0], ["Zn", "2e", 0, 0.5, 0.5], ["Zn", "2h", 0.5, 0.5, 0.2016], ["Zn", "2h", 0.5, 0.5, 0.3993], ["Zn", "4i", 0, 0.5, 0.1002], ["Zn", "4i", 0, 0.5, 0.2998]], "relaxed_in": "r²SCAN", "before_relaxation": {"source": "a calculated one from the Alexandria database", "space_group": "P4/mmm", "cell": {"a": 4.006, "c": 19.339}, "sites": [["Ag", "1a", 0, 0, 0], ["Au", "2g", 0, 0, 0.1991], ["Au", "2g", 0, 0, 0.4001], ["Zn", "1c", 0.5, 0.5, 0], ["Zn", "2e", 0, 0.5, 0.5], ["Zn", "2h", 0.5, 0.5, 0.201], ["Zn", "2h", 0.5, 0.5, 0.3997], ["Zn", "4i", 0, 0.5, 0.1002], ["Zn", "4i", 0, 0.5, 0.3]]}}, "values": {"formation_energy_eV_per_atom": -0.101, "energy_above_hull_meV_per_atom": 51, "cohesive_energy_eV_per_atom": 2.03, "band_gap_eV": 0.0, "states_at_fermi_level_per_eV_per_atom": 0.23, "unenhanced_sommerfeld_coefficient_mJ_per_K2_per_mol_of_atoms": 0.55, "density_g_per_cm3": 10.52, "volume_Å3_per_atom": 14.81, "magnetic_order": "none", "formation_energy_with_spin_orbit_eV_per_atom": -0.11, "band_gap_with_spin_orbit_eV": 0.0, "states_at_fermi_level_with_spin_orbit_per_eV_per_atom": 0.23, "dimensions_of_bonding": 3, "is_polar": false, "nearest_neighbours_Å": {"Zn–Zn": 2.73, "Au–Zn": 2.74, "Ag–Zn": 2.76}, "neighbours": {"Ag": "12 Zn at 2.76 Å [cuboctahedron]", "Au1 and Au2": "12 Zn at 2.74 to 2.77 Å [cuboctahedron]", "Zn1": "4 Ag at 2.76 Å and 8 Zn at 2.76 Å [cuboctahedron]", "Zn2, Zn3, Zn4 and Zn6": "4 Au at 2.75 to 2.77 Å and 8 Zn at 2.73 to 2.78 Å [cuboctahedron]", "Zn5": "2 Au at 2.74 Å, 8 Zn (6 at 2.76 and 2 at 2.78 Å) and 2 Ag at 2.76 Å [cuboctahedron]"}, "shortest_distances_of_other_pairs_Å": {"Ag–Au": 3.88, "Au–Au": 3.89, "Ag–Ag": 3.9}, "lowest_mixture_of_other_formulas": [{"formula": "AuZn3", "space_group": "Pm-3n", "share_of_atoms": 0.8, "formation_energy_eV_per_atom": -0.18, "structure_is_from": "the Materials Project"}, {"formula": "AgZn2", "space_group": "Fd-3m", "share_of_atoms": 0.1, "formation_energy_eV_per_atom": -0.048, "structure_is_by_analogy": true}, {"formula": "AgZn5", "space_group": "P-62m", "share_of_atoms": 0.1, "formation_energy_eV_per_atom": -0.032, "structure_is_from": "OQMD"}], "energy_above_that_mixture_meV_per_atom": 51}, "notes_on_the_results": {"notes": ["No lower state came from starting with parallel spins."]}, "run_times": {"relaxation_and_ground_state": ["The learned potential PET-MAD, first guess at the structure, which DFT may not use (20 atoms): 10 s on 4 vCPUs (Intel Xeon).", "r²SCAN single point, 2 runs (20 atoms): 21 s (128 k-points, light settings) and 24 s (32 k-points, spin-polarised) on 4 vCPUs (Intel Xeon).", "r²SCAN single point, 3 runs (20 atoms): from 12 s (128 k-points, spin-polarised, light settings) to 43 s (864 k-points) on 16 vCPUs (Intel Xeon), summing to 72 s.", "r²SCAN relaxation (20 atoms, 128 k-points, 5 steps): 20 s on 16 vCPUs (Intel Xeon).", "r²SCAN single point with band energies (20 atoms, 144 k-points, bands at 111 k-points): 31 s on 16 vCPUs (Intel Xeon).", "r²SCAN single point with density of states (20 atoms, 98 k-points, 784-point k-mesh for the density of states): 22 s on 16 vCPUs (Intel Xeon).", "r²SCAN+SOC single point with density of states (20 atoms, 98 k-points, 784-point k-mesh for the density of states): 86 s on 16 vCPUs (Intel Xeon).", "Together these used 65 vCPU-minutes."]}}